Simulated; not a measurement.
{"formula": "Lu5Tc2O12", "space_group": "C2/m", "property": "band gap", "method": {"name": "HSE06, without phonons or spin–orbit coupling", "program": "dft", "known_error": "In our one test on a magnet of a 4d or 5d metal HSE06's gap was about 2 eV wider than the measured one, and in 44 magnetic insulators of 3d metals it missed by 0.7 eV on average."}, "notes": ["The least direct gap is taken within one spin.", "Coordinates of k are in the reciprocal axes of the conventional cell.", "The remaining notes are on the crystal's structure and ground state.", "r²SCAN can choose the wrong magnetic order, or give one to a crystal that really has none."], "caution": "Some of these results are doubtful; see the notes after them.", "structure": {"cell": {"a": 12.114, "b": 5.598, "c": 7.311, "beta": 107.83}, "sites": [["Lu", "2a", 0, 0, 0], ["Lu", "4i", 0.3026, 0, 0.1403], ["Lu", "4i", 0.314, 0, 0.6766], ["Tc", "4h", 0, 0.2195, 0.5], ["O", "4i", 0.0025, 0, 0.2954], ["O", "4i", 0.4992, 0, 0.3176], ["O", "8j", 0.1529, 0.252, 0.072], ["O", "8j", 0.1668, 0.2539, 0.5867]], "relaxed_in": "r²SCAN", "starting_structure": "a guess, made by putting other elements into another crystal's structure, and relaxing or resizing it with learned potentials"}, "values": {"band_gap_eV": 1.37, "gap_type": "between opposite spins", "valence_top_at": "zone-boundary point k = (0, 0, 0.5)", "conduction_bottom_at": "zone-boundary point k = (1, 0, −0.5)", "least_direct_gap_eV": 1.55, "least_direct_gap_at": "zone-boundary point k = (1, 0, −0.5)"}, "ground_state": {"method": "r²SCAN", "program": "dft", "energy_above_hull_meV_per_atom": 0, "band_gap_eV": 0.26, "magnetic_order": "ferrimagnetic"}, "notes_on_the_results": {"notes": ["The valence top is in the majority spin, and the conduction bottom in the other.", "HSE06 can hold up moments and open a false gap in a compound of a 4d or 5d metal that is really a metal, as many ruthenates and molybdates are.", "The remaining notes are on the crystal's structure and ground state.", "In its magnetic order, a distortion shifts atoms by up to 0.04 Å, which is averaged out in the structure that is given."]}, "run_times": {"this_property": ["HSE06 single point with band energies (19 atoms, 36 k-points, bands at 4 k-points, spin-polarised): 1.9 min on 16 vCPUs (Intel Xeon)."]}}